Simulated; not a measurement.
{"formula": "Li2TaO3", "space_group": "C2/m", "property": "lattice thermal conductivity", "of": {"temperature_K": 600}, "method": {"name": "the phonons' Boltzmann equation with three-phonon, four-phonon and isotope scattering, and wave-like tunnelling between branches, on forces from r²SCAN", "program": "The DFT code, phono3py 4.13 and FourPhonon 1.3, with our own scripts for the force constants", "known_error": "In our tests near 300 K, some in PBEsol, crystals that were too anharmonic for this method or had imaginary modes came out at 0.3 to 4 times the measured value."}, "notes": ["The crystal is taken as perfectly ordered, and any mixing of its elements on one kind of site, as in a solid solution, would usually lower the conductivity, and greatly if their masses differ widely.", "An element's sites are numbered in the order in which the structure lists them.", "Wavevectors q are in the reciprocal axes of the conventional cell.", "The values leave out spin–orbit coupling."], "caution": "Some of these results are doubtful; see the notes after them.", "structure": {"cell": {"a": 5.231, "b": 8.78, "c": 5.247, "beta": 108.02}, "sites": [["Li", "2a", 0, 0, 0], ["Li", "2d", 0, 0.5, 0.5], ["Li", "4g", 0, 0.3443, 0], ["Ta", "4h", 0, 0.15, 0.5], ["O", "4i", 0.2545, 0, 0.765], ["O", "8j", 0.2365, 0.1743, 0.274]], "relaxed_in": "r²SCAN", "starting_structure": "a calculated one from the Alexandria database"}, "values": {"conductivity_W_per_m_K": null}, "ground_state": {"method": "r²SCAN", "program": "dft", "energy_above_hull_meV_per_atom": 103, "magnetic_order": "none"}, "notes_on_the_results": {"notes": ["The conductivity isn't settled, since at 600 K the calculated widths of its phonons are on average 38.0% of their frequencies, counting none as over 100%, and we trust this perturbation theory only up to 8%. Without four-phonon scattering, whose calculated rates are unsure once they are so high, the mean width would be 10.7%. The fitted force constants give no imaginary phonon.", "The solution itself came to 1.19 W/(m K), as a mean over directions. That and the figures below may be far off, and count as no values. In our tests, crystals that were too anharmonic mostly came out at 0.4 to 0.9 times their measured conductivities, but CuI at 4 times. The force constants were fitted to the forces in 118 randomly displaced supercells, with Born charges found by perturbation theory with r²SCAN.", "By direction, the solution came to 1.34 W/(m K) along a, 1.15 along b and 1.23 along c, and its principal values are 0.97, 1.15 and 1.45. The lowest lies 29° from the normal to a and b.", "The heat capacity is 4.04 MJ/(m³ K). In displacements as large as classical thermal motion's, the cubic forces are 23% of the harmonic ones. The strongest bonds set that figure, which says little of a loosely held atom. Over all the modes, most of which carry little heat, the phonons' widths are on average 38.0% of their frequencies, and would be 10.7% without four-phonon scattering. Four-phonon collisions make 51% of the scattering of those that carry the heat.", "Half of the heat is carried by phonons below 67 cm⁻¹, and nine tenths below 591, in a spectrum that reaches 736. Half is carried by free paths of over 1.0 nm, in modes that hold 0.57% of the heat capacity. Half is carried by phonons that are faster than 3.2 km/s, and half by those that live longer than 0.28 ps. These medians follow whichever modes still carry the heat, so more scattering can raise them.", "By frequency, in steps of 100 cm⁻¹ from zero, the shares of the heat are 58, 5, 3, 5, 6, 14 and 7%, with 1% above 700. By branch, counted from the lowest at each wavevector, the first 6 carry 9, 37, 13, 1, 1 and 1%, and the other 30 together 38%.", "These are the 8 modes with the largest shares of the heat on this mesh of 810 wavevectors, each with its number of equivalent wavevectors, its frequency, speed and lifetime, and their joint share: branch 2 at q = (1/9, 0, −1/9), ×2, 33 cm⁻¹, 3.8 km/s, 11 ps, 6.0%; branch 2 at q = (0, 1/5, 0), ×2, 29 cm⁻¹, 3.8 km/s, 7.5 ps, 4.6%; branch 2 at q = (0, 1/5, 1/9), ×4, 39 cm⁻¹, 3.7 km/s, 4.0 ps, 3.8%; branch 3 at q = (0, 1/5, 0), ×2, 48 cm⁻¹, 6.1 km/s, 2.4 ps, 3.7%; branch 2 at q = (1/9, 1/5, 0), ×4, 39 cm⁻¹, 3.5 km/s, 4.2 ps, 3.6%; branch 3 at q = (1/9, 0, 0), ×2, 47 cm⁻¹, 6.1 km/s, 1.8 ps, 2.6%; branch 2 at q = (0, 0, 1/9), ×2, 20 cm⁻¹, 3.3 km/s, 5.5 ps, 2.4%; branch 2 at q = (1/9, 0, 0), ×2, 28 cm⁻¹, 3.7 km/s, 3.7 ps, 2.0%. The modes nearest Γ also stand for the longer waves that the mesh misses, so their shares, and those of the lowest frequencies, depend on the mesh. The four-phonon rates are sampled at random, so the lifetime and share of a mode that is scattered mostly that way can be far off.", "It would be 77% higher without four-phonon scattering, the same with one isotope of each element, and the same by relaxation times, which treat every collision as resisting the flow. Tunnelling between modes gives 66% of it, or 0.79 W/(m K), which is left out of the shares of the heat above. Our own correction for the longest sound waves, which phono3py's mesh samples poorly, gives 5% of the conductivity. In grains of 100 nm, whose walls scatter every phonon, it is 1.16 W/(m K), or 97% as much. That includes 0.79 W/(m K) of tunnelling, which was calculated again with the walls' scattering added to the modes' widths. Of the heat in those grains, tunnelling aside, half is carried below 79 cm⁻¹ and nine tenths below 596, and the lowest three branches carry 56%. With tunnelling, the conductivity within such a grain is 1.29 W/(m K) along a, 1.12 along b and 1.21 along c. Tunnelling isn't calculated again for the mean values without four-phonon scattering and with one isotope of each element, but is held at 0.79 W/(m K).", "By the fitted force constants, the lowest optical mode at Γ is 95 cm⁻¹, with 92% of its kinetic energy on Li (63% on Li3 and 23% on Li1); and the lowest mode of the waves that double the cell, at q = (0, 0, 1/2), is 55 cm⁻¹, moving the atoms mostly along a, with 84% of its kinetic energy on Ta and 14% on O (11% on O2). A mode can be low because its atoms are heavy, so these shares needn't show which atom is held most loosely.", "At 600 K its phonons are strongly damped. Heat then also shifts their frequencies, which is left out, and can change the value by a third or more.", "A separate calculation of its harmonic spectrum, by frozen waves, found no imaginary mode at its own wavevectors.", "The remaining notes are on the crystal's structure and ground state.", "At its size, the gap in r²SCAN is typically 20 to 40% too narrow, by our tests, and can be under half the real one."]}, "run_times": {"this_property": ["Drawing of randomly displaced supercells: 2 s on 4 vCPUs (Intel Xeon).", "r²SCAN single point, 96 runs: from 4 s (36 atoms, 24 k-points) to 19 s (60 atoms, 36 k-points) on 16 vCPUs, summing to 13 min.", "r²SCAN single point, 26 runs: from 9 s (36 atoms, 16 k-points) to 24 s (48 atoms, 12 k-points) on 4 vCPUs, summing to 5.8 min.", "r²SCAN DFPT permittivity and Born charges with their ground state (12 atoms, 192 k-points, further k-points of its own for the field's response): 17 s on 16 vCPUs (AMD EPYC).", "phono3py and FourPhonon, phonon Boltzmann transport with three-phonon scattering and randomly sampled four-phonon processes, after a fit of force constants to given forces (12 atoms, 810 three-phonon q-points): 6.8 min on 16 vCPUs (AMD EPYC).", "Together these used 5.6 vCPU-hours."]}}